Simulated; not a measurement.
{"formula": "CdCo(AsO4)(OH)", "space_group": "Pnma", "property": "altermagnetism and spin splitting", "method": {"name": "r²SCAN+U (U = 2.3 eV on Co)", "program": "dft", "known_error": "Its classing of a given order agreed with a second analysis for all 137 antiferromagnets in our tests, and r²SCAN overstated the largest splitting by 40% in the one metal that we set against photoemission (Yang et al., arXiv:2405.12575)."}, "notes": ["The remaining notes are on the crystal's structure and ground state.", "In our tests on oxides, the gap in r²SCAN with a U missed measured ones by 0.5 eV on average, and was about as often too wide as too narrow.", "r²SCAN+U can choose the wrong magnetic order, or give one to a crystal that really has none."], "structure": {"cell": {"a": 7.581, "b": 6.078, "c": 8.724}, "sites": [["Cd", "4c", 0.1335, 0.25, 0.3257], ["Co", "4a", 0, 0, 0], ["H", "4c", 0.2634, 0.25, 0.0359], ["As", "4c", 0.1301, 0.25, 0.6729], ["O", "4c", 0.1437, 0.25, 0.0781], ["O", "4c", 0.314, 0.25, 0.5582], ["O", "4c", 0.469, 0.25, 0.9607], ["O", "8d", 0.1217, 0.0163, 0.7797]], "relaxed_in": "r²SCAN+U (U = 2.3 eV on Co)", "starting_structure": "a calculated one from the Materials Project"}, "values": {"is_altermagnet": true, "largest_spin_moment_within_a_sphere_μB": 2.58, "wave_type": "d", "mean_splitting_in_the_top_1_eV_of_filled_states_eV": 0.011, "mean_splitting_in_the_bottom_1_eV_of_empty_states_eV": 0.005, "largest_splitting_in_those_filled_states_eV": 0.079, "is_clearly_below_other_sorts_of_order": true, "best_other_order_less_best_altermagnet_meV_per_magnetic_atom": 0.9}, "ground_state": {"method": "r²SCAN+U", "program": "dft", "energy_above_hull_meV_per_atom": 0, "magnetic_order": "antiferromagnetic"}, "notes_on_the_results": {"notes": ["In the calculated order, spins are parallel out to 3.04 Å, and opposed in all of the Co–Co pairs at 5.78 Å and in none at 6.08 Å. The real crystal's pattern can be another.", "It is an altermagnet, of d-wave type. No translation or inversion takes one spin's atoms to the other's, but a twofold screw rotation does. So the two spins' bands are split, with a sign that changes across two surfaces through Γ. Of the orders that were searched, the best that isn't an altermagnet lies 0.9 meV per Co higher. That compares the best order of each sort on the structure and k-points of the search's rougher runs, and so leaves out what each gains by relaxing. An order that alternates from cell to cell is no altermagnet. For each of the 7 distinct ways to double the cell, the one that is most like this order was also run, with no atom moved from this order's own relaxed structure. The lowest of those, which alternates across the (001) planes, lies 2.2 meV per Co higher. The energy that is given for the best other order counts the lowest of the doubled cells too.", "The splittings leave out spin–orbit coupling, and are between each band and the same band of the other spin at its k-point. A mean splitting is over a mesh of 251 k-points that is skewed to keep off the planes where symmetry allows no splitting. The largest splitting found in the top 1 eV of the filled states is 0.079 eV, between −0.50 and −0.42 eV from the valence top, at a point near k = (0.28, 0.41, 0.3). Bands are paired in order of energy, which understates a splitting where they cross. Here k is in the reciprocal axes of the conventional cell."]}, "run_times": {"this_property": ["r²SCAN+U single point with band energies (36 atoms, 120 k-points, bands at 125 k-points, spin-polarised): 76 s on 16 vCPUs (AMD EPYC).", "r²SCAN+U single point, 8 runs (spin-polarised): from 33 s (36 atoms, 64 k-points) to 1.8 min (72 atoms, 32 k-points) on 16 vCPUs (AMD EPYC), summing to 11 min.", "Together these used 3.2 vCPU-hours."]}}